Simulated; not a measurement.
{"material": "amorphous SiO₂/largely crystalline HfO₂ with an oxide layer of 75% Na and 25% Sn", "family": "dipole layers between amorphous silica and largely crystalline hafnia", "design": {"dopant": "Sn", "codopant": "Na", "share": 75}, "added_cations_1e14_per_cm2": {"Na": 5.44, "Sn": 1.81}, "method": "Learned potentials made this structure. NEP89 quenched the two films, and PET-MAD relaxed them, and then, with every mass set to 25 u, melted the middle of the stack at 5000 K, held it at 3200 K for 4.5 ps, cooled it to 1400 K in 9 ps and then to 100 K, and relaxed it. r²SCAN at 500 eV (PAW, Γ point, dipole correction) then relaxed it for up to 12 steps, towards 0.12 eV/Å. Atoms tagged 0 stayed where the potentials put them, and those tagged 2 moved as one body. The undoped stacks' and crystalline oxides' values were calculated beforehand in the DFT code, with the same PAW files. A threshold shift is the vacuum step of a blank, which is the same stack with a layer of HfO₂, less this stack's.", "check_against_measurements": "This method missed its check: for six elements, differences between mean shifts were 0.32 V off, where 0.25 was allowed and predicting no change gives 0.44. That supports a large change's direction, and not its size. The other quantities are unchecked. No measured shift was compared for Na. No measured shift was compared for Sn.", "limits": "There is no silicon channel, gate metal or fixed charge, and the layer was put at the interface by hand. The potentials have no explicit long-range electrostatics. PET-MAD's energies favour large dipoles more than r²SCAN's do, so it probably exaggerates differences between layers. The slab's free faces can set its gap. The melt's height is fixed by an assumed volume for each oxide, which the added thickness mostly repeats.", "note": "This is one small glass. Its step scatters from glass to glass by 0.6 to 1.2 V, depending on the layer, so only the mean of many is a prediction. A state's shares are as the DFT code divides it among the atoms, and another division would give other shares.", "zero_of_the_shifts": "The blank only adds HfO₂ to HfO₂, which should shift nothing, yet its vacuum step lies 0.26 ± 0.05 V from that of the stack with no layer, for an unknown cause. So the zero of these shifts is unsure by about that much, and those from the blank were mostly more negative than the measured ones.", "threshold_shift_of_all_cells_V": {"mean": -1.238, "standard_error": 0.077, "cells": 121, "mean_from_the_stack_with_no_layer": -0.966}, "r2SCAN": {"vacuum_step_hafnia_less_silica_eV": 0.013, "slab_gap_eV": 3.668, "highest_filled_state_shares": {"Si": 0.04, "O": 0.94, "Hf": 0.0, "Na": 0.01, "Sn": 0.0}, "lowest_empty_state_shares": {"Si": 0.05, "O": 0.59, "Hf": 0.1, "Na": 0.04, "Sn": 0.22}, "threshold_shift_V": -1.629, "largest_force_left_eV_per_angstrom": 0.358, "dopants": {"Na": {"effective_coordination_number": 4.65, "oxygen_bond_angstrom": 2.364, "share_of_its_oxygens_on_Si": 0.64, "share_of_its_oxygens_on_Hf": 0.4}, "Sn": {"effective_coordination_number": 5.11, "oxygen_bond_angstrom": 2.034, "share_of_its_oxygens_on_Si": 0.27, "share_of_its_oxygens_on_Hf": 0.82}}, "Si_O_Si_bridges": 44, "oxygens_on_one_Si": 8, "O_O_bonds": 0}, "structure_from_the_learned_potentials": {"cell_angstrom": [10.5, 10.5, 28.0], "elements": "Si O Si O O O O O O Si O O O O Si Si O Si O Si O O O O Si O Si Si O O Si O O Si Si Si O O O Si O Si O O O Si Si Si Si O O O O O O O O O O O Si Si O O Si O O Si O O O O Hf O O O O O O O O O O O Hf Hf Hf O Hf O O O O O Hf Hf O O Hf O Hf O O O Hf O O O O Hf Hf O O Hf O O O O Hf Hf O O Hf Hf O O Hf O O Hf O O O Hf Hf O O O Hf O Hf O Hf O O Na O Na O Sn Na Sn O Na O Na Na O O", "tags": "111010101100101011100001100001100000100110101101111001101110001000011100111121222112111212221112212122221211222122212111211211122111122112212222111111111111111", "positions_angstrom": [[6.728, 9.072, 10.675], [10.154, 1.055, 9.905], [1.759, 8.552, 12.979], [9.895, 1.526, 6.018], [3.103, 3.804, 12.06], [2.95, 8.216, 5.296], [0.691, 8.542, 19.173], [3.954, 6.67, 8.72], [8.211, 3.549, 11.784], [9.585, 3.067, 12.533], [7.539, 0.433, 5.249], [5.524, 9.154, 5.221], [3.24, 8.893, 13.318], [8.316, 4.594, 7.661], [0.454, 0.718, 13.164], [4.426, 3.384, 8.544], [5.673, 4.644, 11.867], [6.968, 5.28, 8.392], [1.99, 2.211, 10.31], [0.412, 2.685, 6.561], [1.203, 8.597, 7.207], [1.874, 0.763, 8.185], [1.94, 2.366, 6.144], [6.395, 6.733, 7.873], [8.709, 7.234, 11.968], [10.326, 4.081, 5.996], [7.068, 9.426, 5.691], [8.041, 10.284, 8.29], [0.317, 2.795, 8.19], [5.576, 8.383, 9.741], [1.801, 2.901, 11.749], [9.375, 7.399, 7.241], [2.1, 6.208, 6.79], [9.219, 7.242, 5.624], [4.06, 9.236, 5.95], [2.875, 1.327, 6.995], [0.37, 3.678, 11.724], [3.12, 4.274, 8.215], [8.546, 5.795, 5.299], [7.235, 4.845, 11.532], [6.102, 9.441, 12.035], [1.636, 7.568, 6.017], [7.999, 8.024, 10.731], [5.764, 4.244, 8.19], [7.403, 5.221, 9.953], [4.674, 3.336, 11.804], [8.265, 1.59, 6.126], [5.121, 7.722, 8.361], [0.78, 7.006, 10.49], [5.11, 2.412, 13.067], [7.472, 10.267, 9.784], [0.289, 7.352, 5.091], [3.415, 0.221, 5.951], [9.992, 6.447, 11.313], [0.894, 8.014, 14.249], [9.588, 9.929, 7.955], [7.71, 6.058, 12.472], [4.685, 2.97, 10.159], [9.804, 3.356, 14.086], [7.849, 1.303, 7.705], [10.303, 8.498, 8.004], [2.657, 5.803, 8.265], [1.526, 5.999, 9.443], [7.112, 9.356, 7.323], [8.732, 4.411, 6.117], [4.313, 8.902, 7.501], [8.168, 8.371, 5.089], [0.919, 1.621, 9.209], [0.866, 9.868, 12.401], [0.134, 8.192, 9.557], [4.19, 2.051, 7.641], [7.878, 3.098, 5.625], [4.197, 10.356, 17.205], [5.34, 3.213, 16.861], [0.667, 5.995, 19.285], [7.786, 0.729, 19.252], [0.709, 4.332, 22.91], [4.233, 6.501, 19.144], [4.21, 4.333, 22.91], [0.71, 9.582, 22.91], [9.462, 1.923, 20.9], [2.148, 3.456, 17.041], [2.746, 8.918, 17.62], [7.71, 9.58, 22.909], [5.856, 2.128, 15.269], [2.368, 7.258, 18.741], [6.125, 7.216, 18.703], [4.211, 9.581, 22.91], [9.545, 7.308, 18.732], [5.961, 9.898, 21.09], [5.958, 1.925, 20.901], [9.461, 9.898, 21.089], [2.309, 0.859, 17.232], [10.498, 0.405, 14.705], [9.388, 2.067, 18.816], [2.459, 8.431, 22.481], [4.207, 7.141, 22.848], [9.396, 0.714, 17.18], [9.461, 3.181, 22.483], [9.475, 5.846, 17.233], [4.211, 5.766, 21.38], [7.712, 4.332, 22.911], [7.713, 7.139, 22.85], [4.212, 1.891, 22.857], [2.409, 2.321, 18.75], [2.46, 4.65, 21.092], [6.257, 5.991, 17.157], [10.236, 8.53, 16.881], [9.461, 4.645, 21.088], [5.961, 3.181, 22.483], [9.461, 8.43, 22.481], [7.591, 3.284, 18.694], [0.71, 7.139, 22.854], [4.212, 0.519, 21.384], [2.454, 7.177, 20.896], [2.034, 6.148, 17.17], [0.711, 1.89, 22.856], [0.622, 0.774, 19.249], [7.744, 4.693, 17.26], [9.053, 2.119, 15.48], [2.462, 1.928, 20.902], [9.65, 3.298, 17.068], [7.554, 9.988, 17.439], [2.46, 3.183, 22.485], [0.61, 3.304, 19.139], [7.91, 8.487, 18.725], [0.894, 9.945, 17.75], [5.962, 4.648, 21.092], [5.961, 7.174, 20.898], [5.72, 2.34, 18.73], [4.076, 3.369, 19.137], [1.688, 1.804, 13.011], [7.798, 6.006, 19.248], [7.712, 0.516, 21.383], [0.71, 5.768, 21.38], [4.222, 0.78, 19.06], [6.121, 0.922, 17.187], [7.71, 1.889, 22.852], [0.712, 0.518, 21.383], [8.981, 8.324, 13.089], [7.713, 5.765, 21.381], [9.464, 7.174, 20.898], [5.96, 8.431, 22.48], [2.462, 9.902, 21.093], [7.535, 3.545, 15.596], [9.479, 9.936, 11.088], [9.642, 1.414, 12.464], [4.586, 7.651, 12.129], [1.793, 7.565, 11.615], [9.677, 8.748, 14.935], [4.03, 4.942, 17.227], [0.692, 4.696, 17.593], [5.618, 8.927, 17.671], [8.738, 2.789, 9.407], [7.499, 1.108, 14.888], [2.453, 2.105, 15.294], [4.652, 0.05, 13.207], [7.935, 9.046, 15.745], [4.35, 0.764, 15.393]]}, "structure_after_r2SCAN": {"cell_angstrom": [10.5, 10.5, 28.0], "elements": "Si O Si O O O O O O Si O O O O Si Si O Si O Si O O O O Si O Si Si O O Si O O Si Si Si O O O Si O Si O O O Si Si Si Si O O O O O O O O O O O Si Si O O Si O O Si O O O O Hf O O O O O O O O O O O Hf Hf Hf O Hf O O O O O Hf Hf O O Hf O Hf O O O Hf O O O O Hf Hf O O Hf O O O O Hf Hf O O Hf Hf O O Hf O O Hf O O O Hf Hf O O O Hf O Hf O Hf O O Na O Na O Sn Na Sn O Na O Na Na O O", "tags": "111010101100101011100001100001100000100110101101111001101110001000011100111121222112111212221112212122221211222122212111211211122111122112212222111111111111111", "positions_angstrom": [[6.663, 9.09, 10.675], [10.189, 1.07, 9.92], [1.807, 8.521, 12.937], [9.895, 1.526, 6.018], [3.103, 3.871, 11.979], [2.95, 8.216, 5.296], [0.365, 8.785, 18.825], [3.954, 6.67, 8.72], [8.222, 3.576, 11.752], [9.644, 3.126, 12.413], [7.539, 0.433, 5.249], [5.524, 9.154, 5.221], [3.273, 8.844, 13.384], [8.316, 4.594, 7.661], [0.471, 0.726, 13.033], [4.426, 3.384, 8.544], [5.671, 4.694, 11.812], [6.962, 5.29, 8.399], [2.062, 2.245, 10.216], [0.412, 2.685, 6.561], [1.203, 8.597, 7.207], [1.874, 0.763, 8.185], [1.94, 2.366, 6.144], [6.392, 6.762, 7.946], [8.675, 7.226, 11.772], [10.326, 4.081, 5.996], [7.068, 9.426, 5.691], [8.041, 10.284, 8.29], [0.317, 2.795, 8.19], [5.468, 8.53, 9.744], [1.822, 2.956, 11.628], [9.375, 7.399, 7.241], [2.1, 6.208, 6.79], [9.219, 7.242, 5.624], [4.06, 9.236, 5.95], [2.875, 1.327, 6.995], [0.383, 3.708, 11.53], [3.12, 4.274, 8.215], [8.546, 5.795, 5.299], [7.238, 4.864, 11.518], [6.218, 9.52, 12.098], [1.636, 7.568, 6.017], [7.852, 7.935, 10.571], [5.764, 4.244, 8.19], [7.434, 5.197, 9.941], [4.667, 3.415, 11.702], [8.265, 1.59, 6.126], [5.097, 7.751, 8.412], [0.782, 6.999, 10.459], [5.119, 2.423, 12.877], [7.484, 10.262, 9.788], [0.289, 7.352, 5.091], [3.415, 0.221, 5.951], [9.944, 6.397, 11.17], [0.804, 8.01, 14.112], [9.588, 9.929, 7.955], [7.719, 6.095, 12.446], [4.697, 2.961, 10.12], [9.954, 3.425, 13.944], [7.849, 1.303, 7.705], [10.303, 8.498, 8.004], [2.657, 5.803, 8.265], [1.508, 5.99, 9.412], [7.112, 9.356, 7.323], [8.732, 4.411, 6.117], [4.313, 8.902, 7.501], [8.168, 8.371, 5.089], [0.936, 1.628, 9.191], [0.981, 9.895, 12.312], [0.132, 8.208, 9.554], [4.19, 2.051, 7.641], [7.878, 3.098, 5.625], [3.847, 10.592, 16.851], [5.439, 3.635, 16.471], [0.336, 6.237, 18.862], [7.41, 1.013, 18.814], [0.379, 4.598, 22.496], [3.939, 6.76, 18.686], [3.881, 4.598, 22.496], [0.38, 9.847, 22.497], [9.132, 2.188, 20.487], [1.839, 3.704, 16.664], [2.429, 9.147, 17.249], [7.38, 9.846, 22.496], [5.712, 2.261, 15.007], [2.046, 7.486, 18.332], [5.839, 7.464, 18.222], [3.882, 9.846, 22.496], [9.188, 7.501, 18.319], [5.631, 10.164, 20.677], [5.629, 2.19, 20.487], [9.132, 10.163, 20.676], [1.977, 1.094, 16.859], [10.426, 0.39, 14.541], [9.079, 2.273, 18.442], [2.13, 8.696, 22.067], [3.877, 7.406, 22.434], [9.167, 0.802, 16.86], [9.132, 3.447, 22.069], [9.111, 5.972, 16.805], [3.881, 6.031, 20.966], [7.383, 4.597, 22.497], [7.383, 7.405, 22.437], [3.882, 2.156, 22.443], [2.09, 2.552, 18.363], [2.13, 4.915, 20.678], [6.027, 6.295, 16.629], [9.99, 8.614, 16.587], [9.132, 4.911, 20.674], [5.631, 3.446, 22.07], [9.132, 8.695, 22.068], [7.337, 3.559, 18.303], [0.381, 7.405, 22.441], [3.882, 0.784, 20.971], [2.125, 7.442, 20.483], [1.729, 6.362, 16.775], [0.382, 2.156, 22.442], [0.329, 1.035, 18.866], [7.317, 4.777, 16.686], [8.947, 2.167, 15.17], [2.133, 2.194, 20.488], [9.348, 3.394, 16.68], [7.214, 10.212, 16.848], [2.131, 3.448, 22.071], [0.291, 3.56, 18.737], [7.603, 8.76, 18.191], [0.565, 10.161, 17.405], [5.632, 4.914, 20.678], [5.632, 7.439, 20.485], [5.506, 2.549, 18.408], [3.815, 3.555, 18.612], [1.681, 1.84, 12.856], [7.445, 6.293, 18.835], [7.382, 0.781, 20.969], [0.38, 6.033, 20.967], [3.888, 0.981, 18.714], [5.72, 1.182, 16.889], [7.381, 2.155, 22.439], [0.382, 0.784, 20.97], [9.004, 8.422, 12.762], [7.383, 6.03, 20.967], [9.134, 7.439, 20.485], [5.631, 8.696, 22.066], [2.132, 10.167, 20.679], [7.435, 3.611, 14.945], [9.491, 9.907, 11.014], [9.629, 1.461, 12.406], [5.577, 8.13, 13.849], [1.764, 7.538, 11.596], [9.544, 8.749, 14.665], [3.749, 5.14, 16.847], [0.361, 4.93, 17.185], [5.327, 9.149, 17.082], [8.755, 2.815, 9.393], [7.298, 1.041, 14.976], [2.218, 2.402, 14.985], [4.359, 0.2, 12.818], [7.702, 8.989, 15.291], [4.065, 1.029, 15.048]]}, "run_times": ["melt and quench of 2 cells with the learned potential PET-MAD, 64 runs (159 atoms): 3,221 to 5,228 s each on 4 vCPUs (AMD EPYC, Intel Xeon).", "r²SCAN relaxation, 124 runs (159 atoms): 97 to 925 s each on 16 vCPUs (AMD EPYC, Intel Xeon).", "HSE06 single point, 4 runs (159 atoms): 355 to 766 s each on 16 vCPUs (AMD EPYC, Intel Xeon)."]}